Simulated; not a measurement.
{"series": "Core levels after a step on GaAs(110), with one OH on each top Ga and one H on each top As: HfL₄ binds at O–H and loses L as HL", "what_changes": "the ligand L", "about": "These values are gathered from the members' own records, and the series may have further members that aren't given here. A pair of members is compared in the methods that have both. The methods disagree on it if two put it in opposite orders, each by more than any stated margin, and it's otherwise too close to tell if one is within that margin. Signs are counted likewise. A percentage is null where the mean size is within the margin. Agreement between methods doesn't show that they're right.", "quantities": [{"quantity": "Hf 4f7/2 binding energy from the clean face's vacuum level, in eV", "methods_and_checks": ["Plane-wave PAW DFT in VASP 6.6.1, as the difference of total energies with and without a core hole, corrected on a surface for the hole's periodic images. Each functional takes the same structure, which r²SCAN+rVV10 in our DFT code relaxed, mostly from a learned potential's proposal. Each element's binding energies are tied to one measured line, so the functionals' agreement on their size shows little, and it's their changes between members that test them. The runs have a frozen core, and on our test molecules r²SCAN's 2p shifts of Al, Si, P and S were on average 6 to 7% larger than all-electron PySCF's, by up to 0.6 eV, and some metals' were off by as large a share or more. A small shift whose initial- and final-state parts nearly cancel can be off by a larger one. A member with unlike atoms of an element gives the sort that its note names. Unless the quantity names an element, that atom can be of another element from one member to the next, as the one that binds comes first. Outside metals each face has its own zero, its vacuum level, so a change of binding energy between faces includes that of their potentials, and spectra wouldn't show it as it stands. Members can differ in their site and coverage, and their own records have the known errors."], "members": [{"member": "Cl", "note": "4f7/2 of Hf in Cl3Hf, bonded to 3 Cl, and to 2 O of the surface; its sort is unchecked against measurements", "r²SCAN": 21.36, "HSE06": 21.37, "PBEsol": 20.96}, {"member": "NMe₂", "note": "4f7/2 of Hf in C6H18HfN3, bonded to 3 N, and to O of the surface; its sort is unchecked against measurements", "r²SCAN": 19.87, "HSE06": 19.85, "PBEsol": 19.59}], "agreement": {"margin": 0.1, "all methods": {"on_each_member's_sign": {"agree": 2, "disagree": 0}, "on_each_pair's_order": {"agree": 1, "disagree": 0}}, "HSE06 against r²SCAN": {"on_each_member's_sign": {"agree": 2, "disagree": 0}, "on_each_pair's_order": {"agree": 1, "disagree": 0}, "mean_difference": -0.005, "mean_absolute_difference_as_percent_of_the_mean_size": 0.1, "mean_absolute_difference_in_changes_between_members_as_percent_of_their_mean_size": 2.0}, "PBEsol against r²SCAN": {"on_each_member's_sign": {"agree": 2, "disagree": 0}, "on_each_pair's_order": {"agree": 1, "disagree": 0}, "mean_difference": -0.34, "mean_absolute_difference_as_percent_of_the_mean_size": 1.6, "mean_absolute_difference_in_changes_between_members_as_percent_of_their_mean_size": 8.1}}}]}